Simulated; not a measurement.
{"formula": "Rb2TeBr4F2", "space_group": "C2/m", "property": "spin–orbit splittings at the band edges", "method": {"name": "r²SCAN with spin–orbit coupling", "program": "dft", "known_error": "In our tests on 11 semiconductors with no atom heavier than tellurium, r²SCAN's split-off energies were typically 5% under the measured ones (in Carrier and Wei, arXiv:cond-mat/0403409), while its gaps are usually too narrow, and its spin splittings have had only one test against measurement (Sakano et al., arXiv:1205.3005)."}, "notes": ["The bands, and so the gap, were made self-consistent with spin–orbit coupling, with no atom moved.", "The crystal has an inversion, which with time reversal keeps every level twofold, so no band's spins are split.", "Coordinates of k are in the reciprocal axes of the conventional cell.", "The remaining notes are on the crystal's structure and ground state.", "The gap of a halide in r²SCAN+rVV10 is typically 25 to 35% too narrow, by our tests.", "With spin–orbit coupling a gap in r²SCAN+rVV10 is usually too narrow, so it needn't be nearer the real one than the gap without."], "structure": {"cell": {"a": 11.783, "b": 7.631, "c": 5.945, "beta": 103.31}, "sites": [["Rb", "4i", 0.3266, 0, 0.6729], ["Te", "2a", 0, 0, 0], ["Br", "8j", 0.1009, 0.2586, 0.7969], ["F", "4i", 0.143, 0, 0.2732]], "relaxed_in": "r²SCAN+rVV10", "starting_structure": "a calculated one from the Alexandria database"}, "values": {"r²SCAN_gap_without_the_coupling_eV": 2.46, "r²SCAN_gap_with_the_coupling_eV": 2.34, "valence_top_at": "near k = (0.03, 0.51, 0.48)", "conduction_bottom_at": "zone-boundary point k = (0, 0, 0.5)", "valence_spin_splitting_meV": 0, "valence_spin_splitting_coefficient_α_eV_Å": 0, "conduction_spin_splitting_meV": 0, "conduction_spin_splitting_coefficient_α_eV_Å": 0}, "ground_state": {"method": "r²SCAN+rVV10", "program": "dft", "energy_above_hull_meV_per_atom": 72, "magnetic_order": "none"}, "notes_on_the_results": {"notes": ["Without the coupling, neither edge is a threefold level that lies clear of the other bands, so no split-off energy is given."]}, "run_times": {"this_property": ["r²SCAN single point, 2 runs (9 atoms): 8 s (36 k-points) and 19 s (180 k-points) on 4 vCPUs (Intel Xeon).", "r²SCAN single point with band energies, 3 runs (9 atoms, 36 k-points): from 14 s (bands at 30 k-points) to 24 s (bands at 48 k-points) on 4 vCPUs (Intel Xeon), summing to 59 s.", "r²SCAN+SOC single point with band energies (9 atoms, 36 k-points, with a search for the band edges over many further k-points): 24 s on 16 vCPUs (Intel Xeon).", "Together these used 12 vCPU-minutes."]}}